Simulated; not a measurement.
{"material": "amorphous Si₃₉Ge₃₁Te₃₀", "family": "selector and phase-change alloys", "design": {"base": "Ge", "second": "Si", "second_percent": 39, "third": "Te", "third_percent": 30, "fourth": null, "fourth_percent": 0}, "nominal_atomic_percent": {"Ge": 31.0, "Si": 39.0, "Te": 30.0}, "method": "One cell of this glass, which learned potentials quenched from the melt and DFT then relaxed. One cell's values scatter about the glass's. The melts were cooled under a load, which was chosen to bring six trial glasses near their measured densities. So fast a quench leaves more disorder than a real glass has, and the composition may really crystallise or unmix. VASP then calculated the cells in r²SCAN+rVV10 at one k-point, without spin. A cell counts as relaxed if no force is over 0.15 eV/Å. A learned potential proposes how the ions follow a strain or a field, and directions in which it slides are pinned. That can leave one cell's modulus a fifth too high. The moduli are Voigt's averages, an upper bound. Neighbours are counted within 0.4 Å of the sum of their covalent radii but not across four-membered rings, and their means are over the atoms. The mean bond length averages each kind of bond's median. The formation energy is from the elements' crystals and molecules, whose runs had their own cutoff and k-meshes, with no correction. The electrons' responses are plain r²SCAN's. The spectrum is of independent electrons on a finer mesh, with the empty bands raised by HSE06's shift. Tauc's line is fitted where α is 100,000 to 400,000 per cm. The index is at 1550 nm, from that spectrum alone. The index leaves out the defects' absorption, below the Tauc gap or under 0.25 eV in r²SCAN. A nearly gapless cell's index can be a fifth from the others'.", "check_against_measurements": {"summary": "Against measurements on chalcogenide films and glasses, this method's mean error, and its root-mean-square error in a change, were: density 3% low and 4% (32 cases, and 1 with no value); Young's modulus 14% low and 20% (32 cases); index 7% high and 11% (18 cases); dielectric constant κ 4% high and 24% (8 cases, and 2 with no value); Tauc gap 22% low and 29% (27 cases). Over amorphous materials of all sorts, they were 1% high and 2% for 50 bond lengths, and 1% high and 13% for 53 coordination numbers. Between like materials the Tauc gap did no better than predicting no change. There were too few cases to judge dielectric constant κ. No formation energy or thermal conductivity was compared.", "properties": {"density": {"bar": "met", "least_change_taken_as_resolved": "10%"}, "Young's modulus": {"bar": "missed, with an error in a change of 20%, against a bar of 13% and 44% for predicting no change", "least_change_taken_as_resolved": "22%"}, "refractive index": {"bar": "missed, with an error in a change of 11%, against a bar of 3.5% and 22% for predicting no change", "least_change_taken_as_resolved": "13%"}, "mean bond length": {"bar": "missed, with an error in a change of 2.7% among films, against a bar of 2% and 22% for predicting no change", "least_change_taken_as_resolved": "4%"}, "mean coordination number": {"bar": "missed, with an error in a change of 13% (15% among films), against a bar of 10% and 69% for predicting no change", "least_change_taken_as_resolved": "17%"}}, "failed": {"Tauc gap, between like materials": "an error in a change of 29%, against a bar of 9% and 24% for predicting no change"}}, "atoms_in_the_cell": {"Ge": 31, "Si": 39, "Te": 30}, "density_g_per_cm3": 4.513, "youngs_modulus_gpa": 60.089, "mean_coordination": 3.4, "mean_bond_length_angstrom": 2.488, "formation_energy_ev_per_atom": 0.124, "bulk_modulus_gpa": 39.681, "shear_modulus_gpa": 24.081, "failures": [], "structure_from_the_learned_potential": {"cubic_cell_side_angstrom": 13.814, "positions_angstrom": {"Ge": [[9.72, 4.711, 2.316], [3.259, 4.748, 5.744], [4.573, 12.312, 1.597], [1.783, 11.477, 7.092], [6.83, 3.784, 11.537], [10.15, 12.116, 7.003], [1.556, 4.594, 0.752], [7.206, 8.323, 0.971], [7.856, 8.537, 3.424], [1.087, 4.483, 4.356], [12.713, 9.714, 0.647], [11.477, 6.612, 12.261], [11.56, 0.865, 3.505], [13.803, 3.003, 6.012], [5.547, 13.758, 11.559], [9.084, 12.651, 0.693], [3.921, 10.688, 12.204], [5.164, 6.759, 9.414], [5.599, 7.007, 11.83], [8.073, 7.194, 6.929], [10.307, 8.021, 6.247], [0.842, 12.925, 4.978], [12.378, 6.536, 6.493], [12.72, 13.304, 1.743], [13.148, 11.026, 4.342], [6.316, 11.994, 8.185], [5.083, 13.253, 5.448], [3.579, 1.05, 12.591], [11.346, 9.554, 10.077], [4.577, 13.394, 9.24], [11.072, 9.937, 7.631]], "Si": [[6.348, 8.45, 8.025], [6.45, 4.684, 9.304], [7.471, 1.417, 11.588], [3.956, 8.417, 12.838], [6.096, 12.319, 3.426], [1.332, 6.367, 10.958], [5.87, 10.269, 6.525], [2.311, 11.407, 1.79], [13.034, 0.785, 5.422], [0.71, 6.826, 0.763], [3.377, 11.449, 10.038], [12.242, 7.36, 0.656], [13.086, 6.152, 4.171], [11.24, 6.636, 2.696], [8.249, 13.353, 7.793], [7.663, 13.675, 2.377], [0.53, 9.987, 2.508], [5.595, 11.99, 13.211], [0.823, 3.097, 2.441], [13.24, 10.842, 10.717], [8.465, 5.264, 12.501], [2.908, 5.894, 9.209], [4.79, 4.761, 12.397], [9.377, 11.834, 4.763], [10.215, 8.446, 3.833], [9.235, 0.245, 4.021], [2.371, 1.343, 2.585], [7.111, 6.681, 4.791], [4.125, 0.869, 1.135], [1.539, 13.528, 12.463], [11.21, 11.486, 1.327], [3.275, 3.187, 11.511], [1.131, 13.197, 2.65], [3.085, 3.536, 9.181], [0.38, 9.918, 12.619], [1.661, 7.918, 12.715], [10.932, 10.654, 3.512], [7.282, 10.613, 4.575], [1.971, 11.43, 13.331]], "Te": [[2.777, 9.38, 8.854], [8.231, 4.474, 4.48], [12.035, 3.059, 2.167], [5.21, 2.932, 7.972], [12.843, 6.655, 9.967], [7.457, 10.05, 9.639], [4.634, 6.932, 4.874], [4.134, 4.648, 1.045], [1.308, 7.639, 3.143], [8.892, 1.309, 9.483], [7.545, 5.542, 1.038], [11.943, 0.094, 7.577], [1.626, 6.462, 7.134], [4.597, 8.626, 1.457], [9.488, 1.046, 13.159], [13.551, 9.66, 6.541], [11.105, 12.076, 11.168], [13.313, 0.898, 13.363], [3.667, 10.762, 5.254], [8.7, 5.072, 8.308], [0.954, 2.435, 8.445], [7.966, 1.291, 5.948], [10.737, 4.138, 12.574], [11.462, 4.054, 6.347], [0.891, 3.987, 12.071], [3.316, 1.381, 4.941], [7.828, 10.839, 13.168], [9.138, 7.568, 11.678], [1.061, 12.736, 10.034], [6.396, 1.907, 1.546]]}}, "structure_relaxed_by_dft": {"cubic_cell_side_angstrom": 13.821, "positions_angstrom": {"Ge": [[9.672, 4.741, 2.251], [3.236, 4.72, 5.675], [4.581, 12.308, 1.645], [1.812, 11.706, 7.083], [6.842, 3.775, 11.571], [10.152, 12.158, 7.078], [1.546, 4.527, 0.678], [7.062, 8.559, 1.247], [7.857, 8.616, 3.585], [1.078, 4.44, 4.294], [12.735, 9.679, 0.675], [11.56, 6.591, 12.201], [11.573, 0.874, 3.476], [0.047, 2.932, 5.979], [5.575, 13.694, 11.585], [9.07, 12.515, 0.792], [3.928, 10.678, 12.193], [5.172, 6.775, 9.379], [5.597, 6.998, 11.8], [8.124, 7.207, 6.998], [10.356, 8.037, 6.277], [0.777, 12.865, 4.961], [12.369, 6.475, 6.264], [12.734, 13.294, 1.729], [13.168, 10.922, 4.379], [6.246, 12.102, 8.196], [5.039, 13.306, 5.537], [3.611, 1.015, 12.613], [11.378, 9.493, 10.08], [4.512, 13.494, 9.254], [11.087, 9.959, 7.671]], "Si": [[6.384, 8.508, 8.075], [6.446, 4.666, 9.301], [7.484, 1.392, 11.672], [3.932, 8.393, 12.794], [6.071, 12.394, 3.507], [1.372, 6.366, 10.899], [5.868, 10.328, 6.592], [2.339, 11.346, 1.815], [13.007, 0.738, 5.419], [0.71, 6.756, 0.694], [3.371, 11.481, 10.041], [12.256, 7.323, 0.637], [13.123, 6.093, 3.998], [11.211, 6.628, 2.662], [8.221, 13.401, 7.815], [7.66, 13.682, 2.399], [0.548, 9.92, 2.53], [5.617, 11.927, 13.27], [0.792, 3.044, 2.386], [13.217, 10.829, 10.762], [8.483, 5.394, 12.301], [2.93, 5.91, 9.161], [4.791, 4.765, 12.384], [9.41, 11.872, 4.823], [10.231, 8.432, 3.835], [9.272, 0.255, 4.015], [2.35, 1.309, 2.556], [7.096, 6.711, 4.898], [4.146, 0.875, 1.154], [1.546, 13.509, 12.543], [11.235, 11.448, 1.394], [3.357, 3.141, 11.465], [1.131, 13.149, 2.631], [3.165, 3.547, 9.134], [0.376, 9.906, 12.642], [1.636, 7.899, 12.677], [10.945, 10.642, 3.587], [7.288, 10.711, 4.667], [1.99, 11.396, 13.373]], "Te": [[2.719, 9.386, 8.908], [7.981, 4.473, 4.283], [12.029, 3.042, 2.076], [5.254, 2.997, 7.82], [12.914, 6.658, 9.887], [7.426, 10.167, 9.687], [4.612, 7.016, 5.084], [4.126, 4.647, 1.027], [1.375, 7.566, 3.08], [8.871, 1.325, 9.532], [7.682, 5.963, 0.863], [11.902, 0.192, 7.614], [1.609, 6.512, 7.055], [4.476, 8.565, 1.483], [9.496, 0.947, 13.264], [13.587, 9.735, 6.686], [10.982, 11.942, 11.247], [13.206, 0.806, 13.286], [3.675, 10.773, 5.294], [8.707, 5.028, 8.304], [1.02, 2.429, 8.423], [8.042, 1.353, 5.931], [10.697, 4.133, 12.41], [11.588, 4.027, 6.639], [0.932, 3.923, 11.98], [3.24, 1.389, 4.939], [7.812, 10.592, 13.246], [9.33, 7.679, 11.375], [1.019, 12.777, 10.124], [6.415, 1.93, 1.584]]}}, "run_times": ["melt and quench on a learned NEP in LAMMPS, and an anneal on PET-MAD-S 1.6, 6 runs (100 atoms): 1,084 to 1,669 s each on 4 vCPUs (AMD EPYC).", "r²SCAN+rVV10 relaxation in VASP, 6 runs (100 atoms): 449 to 888 s each on 16 vCPUs (AMD EPYC, Intel Xeon).", "r²SCAN response to a field in VASP, 4 runs (100 atoms): 2,193 to 2,704 s each on 16 vCPUs (AMD EPYC).", "r²SCAN+rVV10 force constants in VASP, 4 runs (100 atoms): 330 to 732 s each on 16 vCPUs (AMD EPYC, Intel Xeon).", "r²SCAN+rVV10 elastic constants in VASP, 6 runs (100 atoms): 558 to 987 s each on 16 vCPUs (AMD EPYC, Intel Xeon).", "HSE06 levels in VASP, 4 runs (100 atoms): 73 to 186 s each on 16 vCPUs (AMD EPYC, Intel Xeon).", "r²SCAN optical spectrum in VASP, 4 runs (100 atoms): 384 to 585 s each on 16 vCPUs (AMD EPYC)."]}